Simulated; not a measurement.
{"formula": "ZnFe2O4", "space_group": "P3m1", "property": "magnetic ordering temperature, exchange couplings and magnons", "method": {"name": "r²SCAN linear response, with a classical Monte Carlo", "program": "The DFT code and UppASD 6.0.2"}, "notes": ["These values belong to the calculated collinear order, which may well not be the real one, and another order would have others.", "The spins are turned slightly, with all the electrons free to relax, and the energy is mapped on E = −Σ J e·e over pairs of unit vectors, so a positive J favours parallel spins.", "The response leaves out the U with which the crystal was relaxed.", "The model leaves out anisotropy, which can hold a collinear order against a small gain.", "The Curie–Weiss temperature is much rougher than an ordering temperature, and can have the wrong sign where couplings compete.", "A coupling's neighbours are the number of such pairs that an atom of its first site has, on average.", "With the same couplings, quantum spins S would have mean-field and Curie–Weiss temperatures (S + 1)/S times as large as these classical ones.", "An element's sites are numbered as they come in the structure.", "The remaining notes are on the crystal's structure and ground state.", "In our tests on oxides, the gap in r²SCAN with a U missed measured ones by 0.5 eV on average, and was about as often too wide as too narrow.", "r²SCAN+U can choose the wrong magnetic order, or give one to a crystal that really has none."], "caution": "Some of these results are doubtful; see the notes after them.", "structure": {"cell": {"a": 5.971, "c": 14.626}, "sites": [["Zn", "1a", 0, 0, 0], ["Zn", "1a", 0, 0, 0.2496], ["Zn", "1a", 0, 0, 0.623], ["Zn", "1b", "1/3", "2/3", 0.3355], ["Zn", "1b", "1/3", "2/3", 0.58], ["Zn", "1c", "2/3", "1/3", 0.917], ["Fe", "1b", "1/3", "2/3", 0.9597], ["Fe", "1c", "2/3", "1/3", 0.2935], ["Fe", "1c", "2/3", "1/3", 0.6682], ["Fe", "3d", 0.1671, 0.8329, 0.7913], ["Fe", "3d", 0.5002, 0.4998, 0.1258], ["Fe", "3d", 0.8352, 0.1648, 0.4594], ["O", "1a", 0, 0, 0.3841], ["O", "1a", 0, 0, 0.8636], ["O", "1b", "1/3", "2/3", 0.1995], ["O", "1b", "1/3", "2/3", 0.7173], ["O", "1c", "2/3", "1/3", 0.0514], ["O", "1c", "2/3", "1/3", 0.5385], ["O", "3d", 0.156, 0.844, 0.5354], ["O", "3d", 0.1796, 0.8204, 0.045], ["O", "3d", 0.4858, 0.5142, 0.8719], ["O", "3d", 0.5142, 0.4858, 0.3792], ["O", "3d", 0.8195, 0.1805, 0.2053], ["O", "3d", 0.8388, 0.1612, 0.7143]], "relaxed_in": "r²SCAN+U (U = 2.5 eV on Fe)", "starting_structure": "a calculated one from the Materials Project"}, "values": {"curie_temperature_K": null, "mean_field_temperature_K": null, "curie_weiss_temperature_K": -382, "model_keeps_the_order": false, "magnon_bandwidth_meV": null, "mean_spins_with_what_they_induce_μB": {"Fe1": 4.93, "Fe2": 4.92, "Fe3": 4.62, "Fe4": 4.88, "Fe5": 4.96, "Fe6": 4.96}, "chief_couplings": [{"pair": "Fe6–Fe6", "distance_Å": 2.95, "neighbours": 2, "spins": "parallel", "J_meV": -8.2}, {"pair": "Fe6–Fe6", "distance_Å": 3.02, "neighbours": 2, "spins": "parallel", "J_meV": -6.6}, {"pair": "Fe4–Fe4", "distance_Å": 2.98, "neighbours": 2, "spins": "parallel", "J_meV": -7.4}, {"pair": "Fe4–Fe4", "distance_Å": 2.99, "neighbours": 2, "spins": "parallel", "J_meV": -2.8}, {"pair": "Fe1–Fe5", "distance_Å": 2.98, "neighbours": 3, "spins": "parallel", "J_meV": -1.3}, {"pair": "Fe5–Fe5", "distance_Å": 2.99, "neighbours": 4, "spins": "parallel", "J_meV": -5.4}, {"pair": "Fe2–Fe6", "distance_Å": 2.99, "neighbours": 3, "spins": "parallel", "J_meV": 0.48}, {"pair": "Fe2–Fe5", "distance_Å": 3.0, "neighbours": 3, "spins": "opposed", "J_meV": -4.5}, {"pair": "Fe1–Fe4", "distance_Å": 3.0, "neighbours": 3, "spins": "opposed", "J_meV": -2.9}, {"pair": "Fe3–Fe4", "distance_Å": 3.49, "neighbours": 6, "spins": "opposed", "J_meV": -41.4}, {"pair": "Fe3–Fe6", "distance_Å": 3.52, "neighbours": 3, "spins": "opposed", "J_meV": -35.1}]}, "measured": ["Measured on ZnFe2O4 (Fd-3m): Curie-Weiss temperature -25 K (roughly, the lowest of crystals that differ in disorder, from the magnetic susceptibility).", "Measured on ZnFe2O4 (spinel, Fd-3m): Curie-Weiss temperature 100 K (approximate value, magnetic susceptibility)."], "ground_state": {"method": "r²SCAN+U", "program": "dft", "energy_above_hull_meV_per_atom": 5, "magnetic_order": "ferrimagnetic"}, "notes_on_the_results": {"notes": ["In this calculation it is an insulator. The moments on O1 (0.39 μB), O2 (0.35 μB), O3 (0.37 μB), O4 (0.39 μB), O5 (0.36 μB), O6 (0.12 μB), O7 (0.30 μB), O8 (0.36 μB), O9 (0.14 μB), O10 (0.36 μB) and O11 (0.14 μB) count as induced, and not as spins. Induced moments are by Hirshfeld's partitioning.", "All of one atom's couplings add up to: Fe1 +3.74, Fe2 +12.4, Fe3 +346, Fe4 +64.5, Fe5 −15.6, Fe6 −2.74 meV. In such a sum each counts as positive where it favours this order. The model fades them out between 7 and 14 Å, and each sum is of the faded ones, though the chief couplings are given whole. In the model, parallel spins lie 72 meV per spin above this order, with the structure held.", "Cooled in UppASD, the model ends in a spiral or canted state, 4.2 meV per spin below this order. That gain is 16.6% of the cooled state's energy. In that state the Fe6–Fe6 pairs at 2.95 Å that are parallel in this order have a mean cosine of −0.19, and the Fe5–Fe5 pairs at 2.99 Å that are parallel in this order have a mean cosine of −0.39.", "In a classical Monte Carlo (UppASD) the cooled state orders at 124 K, against 528 K in mean field. Since that state isn't the collinear order that was calculated, neither of its temperatures is given as a value. Couplings from small turns may not hold so far from the calculated order, so they suggest only that turning some spins would lower it. In a ferrimagnet the Curie–Weiss temperature describes only the susceptibility far above the transition, and says little about the transition itself.", "The response is on a k-mesh of 72 points, with a smearing of 0.05 eV.", "For Cr, Mn, Fe and Ni, r²SCAN's couplings are usually too strong (judging by Alaei et al., arXiv:2504.15764). Classical spins order too low, which partly hides that in the temperature."]}, "run_times": {"this_property": ["r²SCAN single point (42 atoms, 50 k-points, spin-polarised, light settings): 23 s on 16 vCPUs (Intel Xeon).", "r²SCAN single point with exchange couplings (42 atoms, 72 k-points, spin-polarised): 23 min on 16 vCPUs (Intel Xeon).", "UppASD, classical Heisenberg Monte Carlo temperature scan with the model's ground state (12 spins and 1,859 couplings per cell, supercells of some thousands of spins): 8.7 min on 2 vCPUs (AMD EPYC).", "Together these used 6.5 vCPU-hours."]}}